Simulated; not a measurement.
{"formula": "MgTe", "space_group": "P6_3mc", "property": "point defect", "of": {"defect": "Nd on Mg's site"}, "method": {"name": "r²SCAN+rVV10 supercell at one k-point, searched from several starting structures in PBEsol, corrected for its size, and set against HSE06's band edges, with the 4f electrons of Nd held in the core, as many as Nd³⁺ has", "program": "VASP 6.6.1, with our DFT code for the band edges and the permittivity, and pydefect 0.10.1 for the correction", "known_error": "This sort of defect wasn't checked systematically, but donors' levels deeper than 0.1 eV were 0.4 eV from measured ones on average, and anion vacancies' 0.6 eV; any level at which the 4f shell of Nd gains or loses an electron is missing, and so is any charge that needs one; formation energies were 0.5 eV off for Schottky and Frenkel pairs, nearly all in halides, and a like calculation of neutral oxygen vacancies was 0.8 eV off."}, "notes": ["Charges from +1 to −3 were calculated, in a supercell of 48 atoms whose images lie 11.8 Å apart. There, at one mean-value k-point, away from Γ, VASP relaxed 18 defect structures with PBEsol, and then, with r²SCAN+rVV10, the best at each charge that the defect held. A relaxation stops, often at its first step in the second functional, once it is predicted to gain under 4 meV more in the first or 8 meV in the second, and that gain is counted. One that runs out of steps may have up to 50 meV left. The size correction (after Kumagai and Oba) uses a static permittivity of 7.1 to 7.5 by axis.", "The remaining notes are on the crystal's structure and ground state.", "The gap in r²SCAN+rVV10 is typically 20 to 30% too narrow, by our tests.", "With spin–orbit coupling a gap in r²SCAN+rVV10 is usually too narrow, so it needn't be nearer the real one than the gap without."], "caution": "Some of these results are doubtful; see the notes after them.", "structure": {"cell": {"a": 4.559, "c": 7.426}, "sites": [["Mg", "2b", "1/3", "2/3", 0], ["Te", "2b", "1/3", "2/3", 0.3762]], "relaxed_in": "r²SCAN+rVV10", "starting_structure": "a measured one from the Crystallography Open Database"}, "values": {"host_band_gap_eV": 3.38, "stable_charges": [1, 0], "further_charges_may_be_stable": true, "transition_levels": [{"charges": "+1/0", "above_valence_band_eV": 2.44, "below_conduction_band_eV": 0.94, "kind": "electron localised at the defect"}], "formation_energy_with_fermi_level_at_valence_band_top_eV": {"+1": -0.79, "0": 1.65, "-1": 5.35, "-2": 9.09}, "formation_energy_with_fermi_level_in_mid_gap_eV": 0.9, "growth_for_these_energies": {"favours_the_defect": "most", "chemical_potentials_from_elements_at_0_K_eV": {"Nd": -1.35, "Mg": 0.0}, "in_equilibrium_with": ["elemental Mg", "solid Nd₅Te₆ from Alexandria"]}, "unpaired_electrons_outside_4f_shells": {"+1": 0, "0": 1}, "capture_of_a_carrier": {"charge_before": 0, "captures": "hole", "zero_phonon_line_eV": 2.44, "relaxation_energy_eV": 0.22, "mean_phonon_energy_meV": 28, "huang_rhys_factor": 7.7, "classical_barrier_to_nonradiative_capture_eV": 5.74, "emission_peak_if_radiative_eV": 2.22, "emission_width_at_300_K_eV": 0.26}}, "ground_state": {"method": "r²SCAN+rVV10", "program": "our DFT code", "energy_above_hull_meV_per_atom": 0, "magnetic_order": "none"}, "notes_on_the_results": {"notes": ["Aligned by the mean electrostatic potential, HSE06's valence-band top lies 0.27 eV below r²SCAN+rVV10's, and its conduction-band bottom 0.03 eV below r²SCAN+rVV10's, whose gap is 3.14 eV with the supercell's settings. These values leave out spin–orbit coupling, which narrows the ground state's gap by 0.26 eV. Unless it is said below, a deep level stays put while those edges move, so its depth changes by that edge's shift.", "At the level (+1/0) the electron is localised on a single Nd (one with 5 Te neighbours). Its energy is taken from the orbital that it fills, in the distorted cell with that orbital empty, since r²SCAN would spread it out, and moves with the conduction-band bottom from r²SCAN to HSE06. It isn't known whether the defect can turn negative, since no starting structure put a second electron into the first one's distortion.", "At a charge of +1, it has 5 Te at 3.05 to 3.61 Å, where Mg had 4 Te at 2.79 Å, and lies 0.7 Å off the site. At a charge of 0 the defect has the localised electron. 83% of its orbital is on one Nd. The Nd's 5 bonds to Te, of 3.05 to 3.61 Å, lengthen by between 0.01 and 0.04 Å.", "At a charge of −1 it or the atoms near it can rearrange, but the best such structure that was found misses being stable by 0.33 eV where it comes nearest: it has 4 Te at 3.05 to 3.25 Å and 2 Mg at 3.46 to 3.49 Å, where Mg had 4 Te at 2.79 Å, and lies 0.6 Å off the site, and 2 Mg atoms have moved 0.8 Å towards the defect's site.", "At a charge of 0 the defect can capture a hole from the valence-band top, which frees 2.44 eV. The atoms then move, by 2.0 amu^½ Å in mass-weighted distance, and give 0.22 eV to phonons, so the emission peaks at 2.22 eV. Of that relaxation, 0.10 eV is the correction for the cell's size, mostly for the ions' polarisation beyond it. The motion and its forces are only those within the cell. By the forces that set off that motion, the phonons' mean energy is 28 meV, and so the Huang–Rhys factor is 7.7. That makes the band 0.18 eV wide at half its height in the cold, and 0.26 eV at 300 K. The two states' parabolas cross 5.7 eV up, which is the classical barrier to capture without light. Any error in HSE06's gap passes into these energies. Stiff modes rule the phonons' mean energy, so the Huang–Rhys factor is a lower bound. This isn't the light of a transition within Nd's own d or f shells, which wasn't calculated. In our tests in GaN, this method's emission peaks were 0.15 to 0.9 eV too low.", "At a charge of −3 at least one starting structure didn't settle, or rearranged the whole cell, and is left out. The 4f electrons of Nd are held in the core, so any band edge, level or trapping that they would bring is left out.", "With the Fermi level at the valence-band top, the formation energy is 12.87 eV at a charge of −3. By these runs that charge is never stable, and in a larger cell the defect may not keep it.", "With the Fermi level less than 0.79 eV above the valence-band top its energy is below zero, so it would form until it had pushed the Fermi level back.", "Only the nearest neighbours are listed, so longer bonds may be left out. HSE06 often makes so wide a gap too narrow, by a few tenths of an eV or, in the widest, by over 2 eV, so levels may lie further from one edge or both than is given, and one just inside the true gap may be missed. The edges' error also passes into the formation energies of charged states, and of those with a shallow or localised carrier."]}, "run_times": {"this_property": ["Our DFT code, r²SCAN single point, 2 runs (4 atoms): 2 s (75 k-points) and 3 s (320 k-points) on 4 vCPUs (AMD EPYC).", "Our DFT code, r²SCAN single point with band energies, 3 runs (4 atoms): from 2 s (75 k-points, bands at 3 k-points) to 5 s (75 k-points, bands at 60 k-points) on 4 vCPUs (AMD EPYC), summing to 10 s.", "Our DFT code, HSE06 single point with band energies (4 atoms, 48 k-points, bands at 3 k-points): 14 s on 16 vCPUs (Intel Xeon).", "Our DFT code, r²SCAN DFPT Γ-point phonons, permittivity and Born charges with their ground state (4 atoms, 75 k-points, 600-point k-mesh for the field's response in a reduced basis): 68 s on 4 vCPUs (AMD EPYC).", "pydefect, finite-size charge corrections, 25 runs: 2 to 4 s each on 4 vCPUs (Intel Xeon), summing to 54 s.", "Its runs, timed or not, include those on the perfect crystal, and any on an element, but not those behind its hull of competing phases."]}}